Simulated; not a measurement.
{"formula": "KCdCrF6", "space_group": "P-31c", "property": "magnetic ordering temperature, exchange couplings and magnons", "method": {"name": "r²SCAN+U (U = 1 eV on Cr) fit to collinear orders' energies, with a classical Monte Carlo", "program": "The DFT code and UppASD 6.0.2", "known_error": "On oxides and fluorides with a U it was mostly too low, and came within a quarter of the measured ordering temperature for 7 of 9 in our first test but only 1 of 11 in a second, where it gave 0.1 to 2 times the measured one, and it was far too high for a ferromagnetic iodide."}, "notes": ["These values belong to the calculated collinear order, which may well not be the real one, and another order would have others.", "The couplings are from the energies of collinear orders, with the relaxed crystal held. 10 runs were made, in cells of up to 36 atoms. The k-meshes have 16 to 48 points.", "The model leaves out anisotropy, which can hold a collinear order against a small gain.", "The Curie–Weiss temperature is much rougher than an ordering temperature, and can have the wrong sign where couplings compete.", "A coupling's neighbours are the number of such pairs that an atom of its first site has, on average.", "With the same couplings, quantum spins S would have mean-field and Curie–Weiss temperatures (S + 1)/S times as large as these classical ones.", "With a U the couplings and magnons may still be too strong. Classical spins order too low, which can hide that in the temperature.", "The remaining notes are on the crystal's structure and ground state.", "In our tests on five chlorides and bromides, the gap in r²SCAN with a U was up to 1.5 eV too narrow. We have tested no fluoride, whose gap may be several eV too narrow.", "r²SCAN+U can choose the wrong magnetic order, or give one to a crystal that really has none."], "caution": "Some of these results are doubtful; see the notes after them.", "structure": {"cell": {"a": 5.608, "c": 10.87}, "sites": [["K", "2b", 0, 0, 0], ["Cd", "2c", "1/3", "2/3", 0.25], ["Cr", "2d", "2/3", "1/3", 0.25], ["F", "12i", 0.0422, 0.3916, 0.651]], "relaxed_in": "r²SCAN+U (U = 1 eV on Cr)", "starting_structure": "a calculated one from the Alexandria database"}, "values": {"curie_temperature_K": null, "mean_field_temperature_K": null, "curie_weiss_temperature_K": -0.81, "model_keeps_the_order": false, "magnon_bandwidth_meV": null, "mean_spins_with_what_they_induce_μB": {"Cr": 3.0}, "chief_couplings": [{"pair": "Cr–Cr", "distance_Å": 5.61, "neighbours": 6, "J_meV": -0.04}, {"pair": "Cr–Cr", "distance_Å": 6.33, "neighbours": 6, "J_meV": 0.0}, {"pair": "Cr–Cr", "distance_Å": 8.45, "neighbours": 6, "J_meV": 0.0}]}, "ground_state": {"method": "r²SCAN+U", "program": "dft", "energy_above_hull_meV_per_atom": 24, "magnetic_order": "ferromagnetic", "kind_of_order_is_decided_in_this_method": false}, "notes_on_the_results": {"notes": ["They are fitted to E = −Σ J e·e over pairs of unit vectors, so a positive J favours parallel spins. There are 3 couplings, out to 8.5 Å, which take in those of longer bonds. The fit misses the energies by 0.00 meV per spin, where those energies span 0.17 meV per spin. One of the orders lies 0.14 meV per spin below the calculated order.", "All of one atom's couplings add up to: Cr −0.21 meV.", "Cooled in UppASD, the model ends in a spiral or canted state, 0.16 meV per spin below this order. In that state the Cr–Cr pairs at 5.61 Å that are parallel in this order have a mean cosine of −0.50, and the Cr–Cr pairs at 6.33 Å that are parallel in this order have a mean cosine of 0.00.", "In a classical Monte Carlo (UppASD) the cooled state orders at 0.13 K, against 0.45 K in mean field. Since that state isn't the collinear order that was calculated, neither of its temperatures is given as a value. In two directions or three the order has next to no stiffness against a slow twist, since its couplings are weak there, or cancel. The Monte Carlo's figure then rests on what little holds the order together, and on the shape of the sample that was simulated, so it isn't given as a value. Whether and where the real crystal orders would also depend on quantum fluctuations and on the anisotropy, which is left out.", "The remaining notes are on the crystal's structure and ground state.", "The magnetic order is undecided, since the lowest states are too close to rank with confidence."]}, "run_times": {"this_property": ["r²SCAN+U single point, 2 runs (18 atoms, 48 k-points, spin-polarised): 22 to 33 s each on 4 vCPUs (Intel Xeon).", "r²SCAN+U single point, 8 runs (36 atoms, spin-polarised): from 14 s (32 k-points) to 23 s (16 k-points) on 16 vCPUs (Intel Xeon), summing to 2.4 min.", "UppASD, classical Heisenberg Monte Carlo temperature scan with the model's ground state (2 spins and 18 couplings per cell, supercells of some thousands of spins): 58 s on 16 vCPUs (AMD EPYC).", "Together these used 57 vCPU-minutes."]}}